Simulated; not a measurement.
{"formula": "Sr6Ni2Ag", "space_group": "Immm", "property": "electric field gradients and quadrupole couplings", "method": {"name": "r²SCAN", "program": "our DFT code", "known_error": "These runs use our DFT code's usual PAW data, as the ground state did."}, "notes": ["The gradients are for atoms at rest. Vzz is the tensor's principal value of largest size. A coupling is the size of eQVzz/h, for the isotope's tabulated quadrupole moment Q (Stone, IAEA, INDC(NDS)-0833, 2021). A site's number counts its element's sites in the structure's order.", "The gradients are those of the magnetic state, whose order, uneven filling of the orbitals or slight distortion can give a site a gradient or an asymmetry that the structure's symmetry forbids. Where it makes a site's atoms differ, the largest is given. An NQR line leaves out the hyperfine field of that order, which would split it."], "caution": "The crystal's structure or ground state is in some doubt; see the notes after the results.", "structure": {"cell": {"a": 10.468, "b": 10.846, "c": 11.115}, "sites": [["Sr", "8l", 0, 0.3011, 0.2094], ["Sr", "8m", 0.1919, 0, 0.1764], ["Sr", "8n", 0.3028, 0.3196, 0], ["Ni", "4g", 0, 0.1057, 0], ["Ni", "4i", 0, 0, 0.3979], ["Ag", "2b", 0, 0.5, 0.5], ["Ag", "2d", 0.5, 0, 0.5]], "relaxed_in": "r²SCAN", "starting_structure": "a calculated one from the Alexandria database"}, "values": {"sites": {"Sr1": {"Vzz_1e21_V_per_m2": 3.43, "asymmetry": 0.18, "isotope": "87Sr", "quadrupole_coupling_size_MHz": 25.3, "highest_NQR_line_MHz": 4.2}, "Sr2": {"Vzz_1e21_V_per_m2": 2.67, "asymmetry": 0.6, "isotope": "87Sr", "quadrupole_coupling_size_MHz": 19.7, "highest_NQR_line_MHz": 3.19}, "Sr3": {"Vzz_1e21_V_per_m2": -4.24, "asymmetry": 0.35, "isotope": "87Sr", "quadrupole_coupling_size_MHz": 31.3, "highest_NQR_line_MHz": 5.16}, "Ni1": {"Vzz_1e21_V_per_m2": -0.49, "asymmetry": 0.56, "Vzz_axis": "along a", "isotope": "61Ni", "quadrupole_coupling_size_MHz": 1.94, "highest_NQR_line_MHz": 1.02}, "Ni2": {"Vzz_1e21_V_per_m2": 1.47, "asymmetry": 0.13, "Vzz_axis": "along c (towards a neighbouring Ni)", "isotope": "61Ni", "quadrupole_coupling_size_MHz": 5.76, "highest_NQR_line_MHz": 2.89}, "Ag1": {"Vzz_1e21_V_per_m2": 2.38, "asymmetry": 0.53}, "Ag2": {"Vzz_1e21_V_per_m2": -10.3, "asymmetry": 0.25}}}, "ground_state": {"method": "r²SCAN", "program": "our DFT code", "energy_above_hull_meV_per_atom": null, "magnetic_order": "ferromagnetic", "kind_of_order_is_decided_in_this_method": false}, "notes_on_the_results": {"notes": ["By Löwdin's projections in our DFT code, Ni1's d orbitals hold 8.98 electrons, and dxy + dx²−y² − (dxz + dyz)/2 − dz² is −0.02, with z along the axis of Vzz; Ni2's d orbitals hold 8.97 electrons, and dxy + dx²−y² − (dxz + dyz)/2 − dz² is +0.11, with z along the axis of Vzz. These counts move charge from anions to cations, so they compare only between sites with like neighbours, and to about 0.03 electron. A positive imbalance makes Vzz more positive, but uneven p orbitals, which aren't counted, often outweigh it.", "The gradient at Ni1 and Ni2 is less sure than the known error says. In our repeats of gradients over 0.3 × 10²¹ V/m² that passed our other checks, our DFT code's and VASP's sizes differed by over a quarter at 17 of 48 sites of Ni, against 4% of the sites of most other elements.", "At Sr1, Sr2, Sr3, Ag1 and Ag2, a coarser mesh of k-points may change the gradient by up to a quarter, or by 0.04 × 10²¹ V/m² where it is small.", "The remaining notes are on the crystal's structure and ground state.", "The magnetic order is undecided, since the lowest states are too close to rank with confidence. DFT often gives a metal weak moments that the real one lacks, so this one's may not be real.", "We don't give the energy above the hull, which is in doubt."]}, "run_times": {"this_property": ["Our DFT code, r²SCAN single point with electric field gradients (18 atoms, 288 k-points, spin-polarised): 16 min on 16 vCPUs (Intel Xeon).", "Our DFT code, r²SCAN single point with electric field gradients on a coarser k-mesh as a check (18 atoms, 192 k-points, spin-polarised): 4.8 min on 16 vCPUs (Intel Xeon).", "Our DFT code, r²SCAN single point (18 atoms, 192 k-points, spin-polarised): 45 min on 16 vCPUs (Intel Xeon).", "Together these used 18 vCPU-hours."]}}